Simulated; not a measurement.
{"formula": "Y6TeS12", "space_group": "R-3", "property": "relaxed structure and formation energy", "method": {"name": "r²SCAN", "program": "dft", "known_error": "On compounds other than oxides and halides in our tests, it missed measured formation enthalpies by 0.06 eV per atom and volumes by 1.6% on average. Its competing phases and elements may have used any of our builds. Put on one zero, their energies agreed within 0.13 meV per atom in nine of ten, but about one magnetic run in fifty ended in another state."}, "notes": ["A learned potential took the relaxation's first steps, and DFT finished it. No distortion of lower symmetry was looked for, except any that an order of spins or orbitals brings, so the crystal may be unstable against one.", "The values with spin–orbit coupling rest on a further run, with no atom moved. All the others leave it out.", "The hull is built from a list of measured and predicted phases of these elements, in the same method. Most of those were relaxed by a learned potential and then loosely by DFT, which in a few left the potential's cell as it was.", "In our tests the cohesive energies of 22 transition metals missed by 0.4 eV per atom on average, and a compound carries its elements' errors in proportion.", "The states at the Fermi level are averaged over about 0.1 eV.", "A label such as S1 counts that element's sites, in the structure's order.", "The formation energy is relative to hcp Y (ferromagnetic in r²SCAN, unlike the real metal; the moments lower that metal by about 40 meV per Y atom), trigonal Te and orthorhombic S₈.", "Our list of phases has no other structure of this formula, so none was compared."], "values": {"formation_energy_eV_per_atom": -1.816, "energy_above_hull_meV_per_atom": 85, "cohesive_energy_eV_per_atom": 5.1, "band_gap_eV": 0.0, "states_at_fermi_level_per_eV_per_atom": 0.15, "unenhanced_sommerfeld_coefficient_mJ_per_K2_per_mol_of_atoms": 0.35, "density_g_per_cm3": 3.82, "volume_Å3_per_atom": 23.9, "magnetic_order": "none", "formation_energy_with_spin_orbit_eV_per_atom": -1.814, "band_gap_with_spin_orbit_eV": 0.0, "states_at_fermi_level_with_spin_orbit_per_eV_per_atom": 0.14, "dimensions_of_bonding": 3, "is_polar": false, "nearest_neighbours_Å": {"Te–S": 2.55, "Y–S": 2.67}, "neighbours": {"Y": "7 S at 2.67 to 2.98 Å", "Te": "6 S at 2.55 Å [TeS₆ octahedron, angles 85 to 95°]", "S1": "4 Y at 2.67 to 2.77 Å", "S2": "1 Te at 2.55 Å and 3 Y (1 at 2.88, 1 at 2.97 and 1 at 2.98 Å)"}, "lowest_mixture_of_other_formulas": [{"formula": "Y2S3", "space_group": "Ia-3", "share_of_atoms": 0.789, "formation_energy_eV_per_atom": -2.408, "structure_is_by_analogy": true}, {"formula": "S", "share_of_atoms": 0.158}, {"formula": "Te", "share_of_atoms": 0.053}], "energy_above_that_mixture_meV_per_atom": 85}, "structure": {"cell": {"a": 11.758, "c": 11.38}, "sites": [["Y", "18f", 0.0431, 0.2667, 0.6336], ["Te", "3a", 0, 0, 0], ["S", "18f", 0.0308, 0.2184, 0.3966], ["S", "18f", 0.0704, 0.2098, 0.8836]], "relaxed_in": "r²SCAN", "before_relaxation": {"source": "a calculated one from the Alexandria database", "space_group": "R-3", "cell": {"a": 11.782, "c": 11.49}, "sites": [["Y", "18f", 0.0412, 0.2675, 0.6305], ["Te", "3a", 0, 0, 0], ["S", "18f", 0.0308, 0.2177, 0.3967], ["S", "18f", 0.082, 0.2206, 0.8811]]}}, "notes_on_the_results": {"notes": ["Through its 7 S, Y shares edges with 8 Y and 1 Te, and corners with 2 Y and 1 Te. Through its 6 S, Te shares edges with 6 Y, and corners with 6 Y.", "The Y₂S₃ in the mixture lies 9 meV per atom below a measured form, which is in space group P2_1/m (COD 4030479).", "No lower state came from starting with parallel spins.", "Any gap is under 0.05 eV. Its Fermi level lies about 1.6 eV below a gap of about 0.8 eV, with 2 holes between them for every 19 atoms."]}, "run_times": {"relaxation_and_ground_state": ["The learned potential PET-MAD, first guess at the structure, which DFT may not use (19 atoms): 16 s on 4 vCPUs (AMD EPYC).", "r²SCAN single point, 2 runs (19 atoms): 12 s (81 k-points, light settings) and 16 s (3×3×3 k-mesh, spin-polarised) on 4 vCPUs (AMD EPYC).", "r²SCAN single point, 3 runs (19 atoms): from 9 s (81 k-points, spin-polarised, light settings) to 14 s (250 k-points) on 16 vCPUs (AMD EPYC), summing to 34 s.", "r²SCAN relaxation (19 atoms, 100 k-points, 6 steps): 9 s on 16 vCPUs (AMD EPYC).", "r²SCAN single point with band energies (19 atoms, 5×5×5 k-mesh, bands at 108 k-points): 22 s on 16 vCPUs (AMD EPYC).", "r²SCAN single point with density of states (19 atoms, 54 k-points, 432-point k-mesh for the density of states): 9 s on 16 vCPUs (AMD EPYC).", "r²SCAN+SOC single point with density of states (19 atoms, 54 k-points, 432-point k-mesh for the density of states): 48 s on 16 vCPUs (AMD EPYC).", "Together these used 35 vCPU-minutes."]}}